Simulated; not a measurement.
{"formula": "Mg3V4(PO4)6", "space_group": "P-1", "property": "dielectric response", "method": {"name": "r²SCAN+U (U = 1 eV on V) finite displacements for the vibrations and the Born charges, by forces and Berry phases, and HSE06 perturbation theory for the electronic permittivity, at 0 K, in its magnetic order", "program": "dft", "known_error": "In our tests of this method on magnetic insulators in which HSE06 gave a value, most of them with a U, the electronic permittivity was typically 5% from the measured one (12 crystals, whose mean errors reached 10%), and the static one typically 7% (15, many measured at room temperature, whose mean errors reached 21%)."}, "notes": ["Perturbation theory here doesn't take r²SCAN with spin, so the electronic permittivity is HSE06's, on the same structure.", "The indices and the reflectance, at normal incidence, hold well below the gap and above the vibrations, and the polarisability is by Clausius and Mossotti's relation. A single permittivity is a mean over directions, and the single index and the reflectance follow from the mean electronic permittivity. The principal indices are listed lowest first, and the birefringence is their spread.", "Tensors have x along a and y in the plane of a and b, and a Born tensor is that of the atom at its site's listed position, with a row for each direction of the field. An element's sites are numbered in the structure's order.", "The listed frequencies are harmonic, at Γ and transverse, with each degenerate set given once. Stability away from Γ wasn't calculated.", "The remaining notes are on the crystal's structure and ground state.", "In our tests on oxides, the gap in r²SCAN with a U missed measured ones by 0.5 eV on average, and was about as often too wide as too narrow.", "r²SCAN+U can choose the wrong magnetic order, or give one to a crystal that really has none."], "structure": {"cell": {"a": 6.347, "b": 7.905, "c": 9.33, "alpha": 105.43, "beta": 108.62, "gamma": 101.25}, "sites": [["Mg", "1a", 0, 0, 0], ["Mg", "2i", 0.2797, 0.8109, 0.2894], ["V", "2i", 0.0467, 0.7152, 0.5223], ["V", "2i", 0.3894, 0.4632, 0.1156], ["P", "2i", 0.0869, 0.5903, 0.8335], ["P", "2i", 0.2274, 0.1442, 0.7694], ["P", "2i", 0.3932, 0.2303, 0.3666], ["O", "2i", 0.0144, 0.1811, 0.66], ["O", "2i", 0.0623, 0.541, 0.654], ["O", "2i", 0.1036, 0.7849, 0.9139], ["O", "2i", 0.1238, 0.5427, 0.1636], ["O", "2i", 0.2131, 0.9441, 0.7078], ["O", "2i", 0.2286, 0.1998, 0.9427], ["O", "2i", 0.2438, 0.2797, 0.4609], ["O", "2i", 0.2683, 0.0377, 0.235], ["O", "2i", 0.3079, 0.5401, 0.9191], ["O", "2i", 0.3743, 0.7685, 0.5072], ["O", "2i", 0.4509, 0.3671, 0.2858], ["O", "2i", 0.4571, 0.2622, 0.771]], "relaxed_in": "r²SCAN+U (U = 1 eV on V)", "starting_structure": "a calculated one from the Materials Project"}, "values": {"static_permittivity": 8.16, "electronic_permittivity": 3.12, "ionic_permittivity": 5.04, "refractive_index": 1.77, "principal_refractive_indices": [1.746, 1.764, 1.787], "birefringence": 0.041, "reflectance_below_the_gap": 0.077, "electronic_polarisability_Å3_per_formula_unit": 40.2, "static_permittivity_tensor": [[8.24, 0.71, -0.02], [0.71, 7.79, 0.16], [-0.02, 0.16, 8.45]], "electronic_permittivity_tensor": [[3.13, 0.03, -0.07], [0.03, 3.12, -0.01], [-0.07, -0.01, 3.11]], "born_charges_e": [{"site": "Mg1", "mean": 2.37, "tensor": [[2.05, 0.01, -0.12], [0.03, 2.69, 0.31], [-0.17, 0, 2.35]]}, {"site": "Mg2", "mean": 2.21, "tensor": [[2.31, -0.07, -0.08], [-0.08, 2.32, 0], [-0.12, -0.04, 2.01]]}, {"site": "V1", "mean": 3.77, "tensor": [[4.13, 0, -0.28], [0.1, 3.64, 0.61], [-0.22, 0.43, 3.54]]}, {"site": "V2", "mean": 3.56, "tensor": [[3.13, 0.24, -0.15], [0.21, 3.65, -0.52], [-0.17, -0.11, 3.9]]}, {"site": "P1", "mean": 3.86, "tensor": [[4.17, -0.09, 0.07], [-0.46, 3.17, -0.26], [0.04, -0.37, 4.23]]}, {"site": "P2", "mean": 4.03, "tensor": [[3.52, 0.18, -0.01], [-0.01, 4.52, 0.55], [0.24, 0.67, 4.04]]}, {"site": "P3", "mean": 4.2, "tensor": [[4.79, -0.01, -0.03], [0.27, 4.01, -0.46], [-0.36, -0.77, 3.8]]}, {"site": "O1", "mean": -1.83, "tensor": [[-1.72, 0.3, -0.37], [0.37, -1.73, 0.56], [-0.58, 0.64, -2.03]]}, {"site": "O2", "mean": -2.01, "tensor": [[-1.14, 0.17, 0.41], [0.05, -1.84, 0.16], [0.49, -0.05, -3.04]]}, {"site": "O3", "mean": -1.59, "tensor": [[-1.41, 0.42, 0.22], [0.45, -1.88, -0.38], [0.23, -0.33, -1.48]]}, {"site": "O4", "mean": -1.78, "tensor": [[-2.64, -0.53, 0.19], [-0.29, -1.48, -0.05], [0.26, 0.01, -1.23]]}, {"site": "O5", "mean": -1.97, "tensor": [[-1.11, 0.13, 0.09], [0.22, -2.97, -1.33], [0.1, -1.26, -1.81]]}, {"site": "O6", "mean": -1.87, "tensor": [[-1.23, -0.18, 0.39], [-0.16, -1.7, -0.51], [0.47, -0.45, -2.68]]}, {"site": "O7", "mean": -2.05, "tensor": [[-3.74, 0, 0.86], [-0.13, -1.06, 0.07], [0.8, 0.02, -1.35]]}, {"site": "O8", "mean": -1.77, "tensor": [[-1.41, 0.01, -0.15], [-0.09, -2.2, -0.52], [-0.1, -0.22, -1.71]]}, {"site": "O9", "mean": -1.98, "tensor": [[-2.53, 0.5, -0.52], [0.46, -1.43, 0.65], [-0.57, 0.73, -1.98]]}, {"site": "O10", "mean": -2.0, "tensor": [[-2.91, 0.04, -0.73], [0.2, -1.31, 0.29], [-0.49, 0.34, -1.79]]}, {"site": "O11", "mean": -2.04, "tensor": [[-1.2, -0.4, 0.21], [-0.38, -2.71, 1.46], [0.24, 1.47, -2.22]]}, {"site": "O12", "mean": -1.91, "tensor": [[-2.01, -0.74, -0.05], [-0.74, -2.33, -0.46], [-0.17, -0.7, -1.4]]}], "infrared_active_frequencies_cm-1": [133, 146, 159, 171, 185, 187, 203, 210, 214, 224, 232, 239, 249, 264, 283, 287, 296, 301, 322, 325, 354, 359, 373, 382, 392, 405, 416, 433, 442, 462, 478, 494, 549, 555, 564, 574, 580, 608, 622, 633, 651, 655, 906, 936, 943, 954, 981, 1014, 1020, 1033, 1073, 1101, 1154, 1220], "permittivity_that_each_adds": [0.01, 0.1, 0.11, 0.1, 0.07, 0.06, 0.09, 0.09, 0.21, 0.02, 0.03, 0.05, 0.07, 0.25, 0.09, 0.22, 0.15, 0.03, 0.04, 0.16, 0.42, 0.33, 0.11, 0.16, 0.16, 0.26, 0.14, 0.1, 0.09, 0.03, 0.05, 0.01, 0.01, 0.04, 0.03, 0.03, 0.0, 0.1, 0.05, 0.0, 0.02, 0.01, 0.17, 0.13, 0.15, 0.04, 0.09, 0.06, 0.02, 0.01, 0.02, 0.09, 0.11, 0.01], "other_optical_frequencies_cm-1": [123, 127, 131, 149, 157, 176, 182, 202, 216, 218, 223, 230, 241, 251, 267, 273, 286, 297, 302, 323, 350, 362, 366, 374, 389, 395, 397, 417, 430, 458, 471, 493, 534, 554, 576, 584, 599, 613, 623, 636, 638, 648, 940, 947, 953, 961, 978, 1013, 1022, 1030, 1075, 1089, 1171, 1233], "highest_polar_longitudinal_frequency_cm-1": 1267}, "ground_state": {"method": "r²SCAN+U", "program": "dft", "energy_above_hull_meV_per_atom": 0, "magnetic_order": "antiferromagnetic"}, "notes_on_the_results": {"notes": ["Of the 5.04 that the ions add to the mean permittivity, 0.42 comes from the vibration at 354 cm⁻¹ (kinetic energy 55% O, 27% V and 16% Mg). The lowest vibration that adds 0.1 or more is at 146 cm⁻¹ (54% O, 18% Mg, 16% V and 12% P), and adds 0.10. The polar vibrations' mean frequency, weighted by what each adds and taken over inverse squares, is 304 cm⁻¹.", "The lowest optical vibration's kinetic energy is 63% O, 17% P and 14% V, and the highest one's 62% O and 38% P.", "The structure's symmetry forbids piezoelectricity.", "For comparison, the crystal was relaxed again and calculated wholly in PBEsol, with a U of 2.4 eV on V. Its volume there is 0.2% larger. Its gap on the k-mesh is then 1.70 eV. That gives a mean electronic permittivity of 3.56 and a static one of 8.86, with the lowest vibration at 118 cm⁻¹. That relaxation, and any run in PBEsol with phonons or Berry phases, count in this record's times, but not in its values."]}, "run_times": {"this_property": ["r²SCAN+U finite-difference Γ-point phonons with their ground state (74 atoms, 24 k-points, spin-polarised): 4.8 h on 16 vCPUs (Intel Xeon).", "r²SCAN+U single point with Berry-phase polarisation, 112 runs (74 atoms, 45 k-points, spin-polarised): 87 s to 7.9 min each on 16 vCPUs, summing to 8.4 h.", "HSE06 single point (74 atoms, 6 k-points, spin-polarised): 31 min on 16 vCPUs (AMD EPYC).", "HSE06 DFPT permittivity and Born charges with their ground state (74 atoms, 6 k-points, further k-points of its own for the field's response, spin-polarised): 31 min on 32 vCPUs (Intel Xeon).", "PBEsol+U single point, 3 runs (74 atoms, spin-polarised): from 9 s (12 k-points) to 66 s (48 k-points) on 16 vCPUs, summing to 1.7 min.", "PBEsol+U search for the lowest filling of the orbitals (74 atoms, 4 k-points, spin-polarised, light settings): 2.5 min on 16 vCPUs (Intel Xeon).", "PBEsol+U relaxation (74 atoms, 12 k-points, spin-polarised, 6 steps): 33 s on 16 vCPUs (Intel Xeon).", "PBEsol+U single point with band energies, 2 runs (74 atoms, 48 k-points, spin-polarised): 63 s (bands at 63 k-points) and 1.9 min (bands at 62 k-points) on 16 vCPUs.", "PBEsol+U DFPT Γ-point phonons, permittivity and Born charges with their ground state (74 atoms, 24 k-points, further k-points of its own for the field's response, spin-polarised): 77 min on 16 vCPUs (Intel Xeon).", "Together these used 258 vCPU-hours."]}}